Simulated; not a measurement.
{"formula": "BaIr2SnSb", "space_group": "P2_1/m", "property": "Bader charges", "method": {"name": "r²SCAN, with Bader's analysis of the density", "program": "our DFT code", "known_error": "In our tests on over 100 crystals, our DFT code's and VASP's mean charges of an element differed by 0.01 e in the median, and by about 0.3 e at most, in perchlorates, where our DFT code's match a calculation with all the electrons."}, "notes": ["Sites are numbered by element in the order of the structure's list, and are given only where an element's atoms differ by 0.05 e or more.", "A Bader charge is not an oxidation state: in a salt it's usually smaller, and in an alloy it also counts how the atoms share the space.", "Our own script averages the atoms' charges, and gives any maximum of the density on a bond between two like atoms of a non-metal or metalloid to those atoms.", "Electrons between the atoms, as in an electride, count as an atom's unless the density has a maximum there.", "The values leave out spin–orbit coupling."], "structure": {"cell": {"a": 4.74, "b": 4.597, "c": 10.7, "beta": 91.88}, "sites": [["Ba", "2e", 0.2369, 0.25, 0.2472], ["Ir", "2e", 0.2632, 0.25, 0.6295], ["Ir", "2e", 0.8134, 0.25, 0.0059], ["Sn", "2e", 0.7528, 0.25, 0.5021], ["Sb", "2e", 0.295, 0.25, 0.8812]], "relaxed_in": "r²SCAN", "starting_structure": "a calculated one from the Open Quantum Materials Database"}, "values": {"mean_charges_e": {"Ba": 1.29, "Ir": -1.07, "Sn": 0.51, "Sb": 0.35}, "charges_of_unlike_sites_e": {"Ir1": -1.32, "Ir2": -0.83}, "mean_basin_volumes_Å3": {"Ba": 24.3, "Ir": 25.0, "Sn": 20.4, "Sb": 21.8}}, "ground_state": {"method": "r²SCAN", "program": "our DFT code", "energy_above_hull_meV_per_atom": 76, "magnetic_order": "none"}, "run_times": {"this_property": ["Our DFT code, r²SCAN single point with Bader charges (10 atoms, 384 k-points): 16 s on 16 vCPUs (AMD EPYC)."]}}